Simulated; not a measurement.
{"material": "amorphous SiO₂/largely crystalline HfO₂ with an oxide layer of 75% Ac and 25% Pb", "family": "dipole layers between amorphous silica and largely crystalline hafnia", "design": {"dopant": "Pb", "codopant": "Ac", "share": 75}, "added_cations_1e14_per_cm2": {"Ac": 5.44, "Pb": 1.81}, "method": "Learned potentials made this structure. NEP89 quenched the two films, and PET-MAD relaxed them, and then, with every mass set to 25 u, melted the middle of the stack at 5000 K, held it at 3200 K for 4.5 ps, cooled it to 1400 K in 9 ps and then to 100 K, and relaxed it. r²SCAN at 500 eV (PAW, Γ point, dipole correction) then relaxed it for up to 12 steps, towards 0.12 eV/Å. Atoms tagged 0 stayed where the potentials put them, and those tagged 2 moved as one body. The undoped stacks' and crystalline oxides' values were calculated beforehand in the DFT code, with the same PAW files. A threshold shift is the vacuum step of a blank, which is the same stack with a layer of HfO₂, less this stack's.", "check_against_measurements": "This method missed its check: for six elements, differences between mean shifts were 0.32 V off, where 0.25 was allowed and predicting no change gives 0.44. That supports a large change's direction, and not its size. The other quantities are unchecked. No measured shift was compared for Ac. No measured shift was compared for Pb.", "limits": "There is no silicon channel, gate metal or fixed charge, and the layer was put at the interface by hand. The potentials have no explicit long-range electrostatics. PET-MAD's energies favour large dipoles more than r²SCAN's do, so it probably exaggerates differences between layers. The slab's free faces can set its gap. The melt's height is fixed by an assumed volume for each oxide, which the added thickness mostly repeats.", "note": "This is one small glass. Its step scatters from glass to glass by 0.6 to 1.2 V, depending on the layer, so only the mean of many is a prediction. A state's shares are as the DFT code divides it among the atoms, and another division would give other shares.", "zero_of_the_shifts": "The blank only adds HfO₂ to HfO₂, which should shift nothing, yet its vacuum step lies 0.26 ± 0.05 V from that of the stack with no layer, for an unknown cause. So the zero of these shifts is unsure by about that much, and those from the blank were mostly more negative than the measured ones.", "threshold_shift_of_all_cells_V": {"mean": -0.815, "standard_error": 0.072, "cells": 127, "mean_from_the_stack_with_no_layer": -0.549}, "r2SCAN": {"vacuum_step_hafnia_less_silica_eV": -1.427, "slab_gap_eV": 4.009, "highest_filled_state_shares": {"Si": 0.02, "O": 0.89, "Hf": 0.01, "Pb": 0.03, "Ac": 0.05}, "lowest_empty_state_shares": {"Si": 0.0, "O": 0.39, "Hf": 0.6, "Pb": 0.0, "Ac": 0.01}, "threshold_shift_V": -0.405, "largest_force_left_eV_per_angstrom": 0.493, "dopants": {"Ac": {"effective_coordination_number": 6.51, "oxygen_bond_angstrom": 2.586, "share_of_its_oxygens_on_Si": 0.52, "share_of_its_oxygens_on_Hf": 0.55}, "Pb": {"effective_coordination_number": 3.34, "oxygen_bond_angstrom": 2.399, "share_of_its_oxygens_on_Si": 1.0, "share_of_its_oxygens_on_Hf": 0.0}}, "Si_O_Si_bridges": 40, "oxygens_on_one_Si": 16, "O_O_bonds": 0}, "structure_from_the_learned_potentials": {"cell_angstrom": [10.5, 10.5, 30.0], "elements": "Si O O O O Si O Si O O O O O O O O Si O O O O Si Si O Si Si Si Si O O O O O O O O O Si O O O Si Si O O O Si O Si Si Si Si O O Si O O O O O O O Si Si O O Si Si O Si O O Hf O O O Hf O O Hf O Hf Hf Hf O O O Hf Hf Hf O O O O O O O O O O O Hf O Hf Hf O O O Hf Hf O Hf O Hf O O O O O Hf Hf O O O O O Hf O O O O Hf Hf O Hf O O O O O O O Hf Hf O O O Pb O O O Ac Pb Ac Ac Ac O Ac O O O Ac O", "tags": "1111100110011010000000000111011101111111110010011001101101101011000000012121111111212112121212121221222211211111112122222122211122122111222212221111111111111111111", "positions_angstrom": [[2.632, 9.702, 10.993], [5.826, 4.077, 11.406], [10.336, 9.959, 12.449], [2.696, 8.073, 10.937], [3.997, 10.415, 10.473], [8.188, 0.898, 6.926], [1.486, 5.811, 5.277], [2.854, 9.922, 14.029], [0.429, 7.697, 14.757], [5.612, 6.841, 7.274], [10.018, 4.666, 8.536], [8.201, 3.386, 10.199], [9.416, 4.542, 14.233], [2.063, 1.444, 7.897], [8.732, 9.109, 10.495], [3.98, 1.221, 5.948], [5.26, 0.381, 6.519], [0.76, 6.857, 7.592], [5.217, 0.581, 8.12], [10.128, 4.132, 6.03], [8.543, 2.496, 7.253], [6.962, 6.324, 8.072], [1.515, 7.2, 6.186], [6.756, 0.891, 6.114], [4.861, 9.972, 9.228], [1.783, 7.076, 14.151], [9.442, 2.341, 10.619], [4.908, 0.308, 16.004], [9.312, 0.175, 5.952], [1.556, 6.45, 12.608], [6.859, 4.336, 14.444], [3.544, 5.458, 11.229], [3.102, 7.544, 6.4], [7.963, 5.281, 12.065], [5.169, 6.174, 13.121], [2.635, 10.268, 12.482], [6.253, 9.414, 9.877], [9.544, 3.244, 15.274], [1.482, 10.321, 10.086], [10.306, 1.679, 9.364], [6.779, 5.57, 9.533], [4.673, 4.876, 12.261], [1.259, 4.335, 5.99], [4.125, 8.691, 8.535], [1.428, 5.893, 9.914], [7.865, 5.227, 7.207], [2.407, 1.551, 6.267], [7.946, 6.793, 14.272], [7.996, 5.291, 13.713], [0.943, 5.465, 8.413], [9.067, 4.085, 7.285], [7.734, 9.16, 9.231], [4.125, 3.858, 13.398], [0.387, 9.993, 7.816], [8.9, 10.098, 11.782], [9.318, 3.83, 16.772], [1.448, 0.438, 5.571], [8.575, 1.133, 11.307], [4.374, 10.427, 14.445], [7.754, 7.709, 8.505], [10.431, 3.039, 11.644], [8.077, 10.421, 8.271], [7.249, 4.582, 10.752], [2.301, 6.505, 11.137], [0.643, 8.482, 5.634], [5.111, 9.277, 6.195], [0.287, 9.986, 6.193], [4.492, 8.036, 7.078], [2.027, 2.975, 5.533], [0.948, 0.635, 8.817], [1.867, 4.512, 7.494], [1.761, 0.135, 14.88], [8.355, 9.751, 23.184], [8.586, 4.48, 19.315], [4.475, 9.744, 24.671], [5.682, 1.852, 19.77], [10.28, 1.244, 20.663], [7.585, 0.19, 18.543], [1.19, 7.731, 17.937], [4.72, 8.057, 20.573], [5.479, 7.347, 15.816], [7.26, 6.108, 19.434], [0.521, 0.989, 24.281], [2.234, 9.609, 18.181], [7.24, 1.002, 22.901], [6.139, 7.917, 18.976], [3.303, 4.775, 18.754], [5.772, 0.997, 24.295], [6.727, 8.194, 17.102], [3.112, 6.235, 23.19], [3.416, 8.07, 19.012], [1.666, 9.737, 24.709], [5.788, 6.243, 20.842], [4.475, 6.238, 24.672], [0.725, 6.522, 20.647], [1.667, 6.234, 24.709], [9.788, 1.448, 18.712], [6.92, 6.25, 24.723], [1.67, 2.736, 24.708], [8.652, 6.353, 21.049], [4.525, 4.494, 22.707], [0.523, 7.988, 24.286], [4.521, 0.992, 22.709], [0.522, 4.487, 24.285], [2.149, 6.386, 19.166], [8.981, 7.96, 18.988], [4.478, 2.746, 24.664], [5.996, 4.523, 18.987], [7.125, 0.594, 20.431], [9.967, 8.088, 20.679], [0.596, 2.778, 15.267], [4.005, 0.964, 20.545], [3.311, 6.248, 20.957], [10.123, 4.755, 20.472], [9.768, 1.001, 22.698], [3.484, 2.845, 21.065], [9.772, 7.996, 22.702], [4.525, 7.987, 22.712], [9.725, 9.751, 24.656], [5.772, 4.497, 24.297], [8.358, 6.25, 23.19], [7.554, 6.339, 17.382], [7.243, 7.999, 22.905], [6.921, 2.748, 24.717], [6.918, 9.748, 24.714], [0.421, 9.756, 19.853], [4.511, 4.589, 20.409], [3.202, 9.663, 21.12], [1.994, 0.987, 22.893], [9.726, 6.245, 24.663], [8.448, 2.186, 20.955], [8.356, 2.751, 23.186], [3.111, 9.738, 23.192], [8.654, 9.83, 21.07], [9.436, 9.854, 18.21], [0.601, 10.296, 17.177], [9.77, 4.499, 22.701], [1.998, 7.986, 22.9], [7.242, 4.504, 22.906], [1.994, 4.486, 22.895], [0.635, 2.985, 20.5], [9.728, 2.747, 24.658], [5.774, 7.994, 24.299], [3.11, 2.739, 23.187], [3.778, 10.243, 17.031], [5.628, 9.899, 20.777], [2.327, 5.86, 15.08], [1.419, 3.594, 13.113], [0.639, 5.021, 18.6], [8.534, 1.992, 15.048], [2.526, 0.95, 19.123], [1.23, 2.759, 17.814], [6.498, 2.145, 13.842], [6.088, 8.318, 13.616], [4.623, 5.181, 15.441], [7.391, 2.789, 17.923], [6.271, 9.92, 16.021], [9.892, 6.459, 16.64], [2.943, 8.267, 14.088], [5.344, 1.893, 16.063], [7.82, 9.788, 12.98], [9.989, 10.103, 14.716], [8.69, 8.846, 16.583]]}, "structure_after_r2SCAN": {"cell_angstrom": [10.5, 10.5, 30.0], "elements": "Si O O O O Si O Si O O O O O O O O Si O O O O Si Si O Si Si Si Si O O O O O O O O O Si O O O Si Si O O O Si O Si Si Si Si O O Si O O O O O O O Si Si O O Si Si O Si O O Hf O O O Hf O O Hf O Hf Hf Hf O O O Hf Hf Hf O O O O O O O O O O O Hf O Hf Hf O O O Hf Hf O Hf O Hf O O O O O Hf Hf O O O O O Hf O O O O Hf Hf O Hf O O O O O O O Hf Hf O O O Pb O O O Ac Pb Ac Ac Ac O Ac O O O Ac O", "tags": "1111100110011010000000000111011101111111110010011001101101101011000000012121111111212112121212121221222211211111112122222122211122122111222212221111111111111111111", "positions_angstrom": [[2.597, 9.667, 11.045], [5.82, 3.942, 11.269], [10.419, 10.25, 12.228], [2.585, 8.046, 10.909], [4.018, 10.314, 10.552], [8.188, 0.898, 6.926], [1.486, 5.811, 5.277], [3.054, 9.492, 14.016], [0.502, 7.602, 14.469], [5.612, 6.841, 7.274], [10.018, 4.666, 8.536], [8.153, 3.365, 9.959], [9.476, 4.286, 14.006], [2.063, 1.444, 7.897], [8.778, 9.117, 10.451], [3.98, 1.221, 5.948], [5.26, 0.381, 6.519], [0.76, 6.857, 7.592], [5.217, 0.581, 8.12], [10.128, 4.132, 6.03], [8.543, 2.496, 7.253], [6.962, 6.324, 8.072], [1.515, 7.2, 6.186], [6.756, 0.891, 6.114], [4.861, 9.972, 9.228], [1.831, 6.826, 14.031], [9.377, 2.358, 10.474], [5.204, 0.105, 15.716], [9.312, 0.175, 5.952], [1.631, 6.169, 12.509], [6.914, 4.127, 14.28], [3.712, 5.535, 11.052], [3.102, 7.544, 6.4], [7.992, 5.136, 11.916], [5.362, 6.048, 12.986], [2.509, 10.085, 12.608], [6.265, 9.414, 9.85], [9.571, 2.976, 15.029], [1.546, 10.393, 10.092], [10.279, 1.661, 9.277], [6.725, 5.58, 9.505], [4.725, 4.824, 12.135], [1.259, 4.335, 5.99], [4.125, 8.691, 8.535], [1.464, 5.825, 9.887], [7.865, 5.227, 7.207], [2.407, 1.551, 6.267], [8.095, 6.538, 14.167], [8.048, 5.062, 13.549], [0.943, 5.465, 8.413], [9.067, 4.085, 7.285], [7.748, 9.158, 9.219], [4.065, 3.86, 13.241], [0.387, 9.993, 7.816], [8.944, 10.203, 11.665], [9.371, 3.587, 16.518], [1.448, 0.438, 5.571], [8.456, 1.174, 11.137], [4.527, 10.156, 14.22], [7.754, 7.709, 8.505], [10.344, 3.08, 11.488], [8.077, 10.421, 8.271], [7.215, 4.502, 10.625], [2.369, 6.44, 11.069], [0.643, 8.482, 5.634], [5.111, 9.277, 6.195], [0.287, 9.986, 6.193], [4.492, 8.036, 7.078], [2.027, 2.975, 5.533], [0.948, 0.635, 8.817], [1.867, 4.512, 7.494], [2.136, -0.623, 15.253], [8.005, 9.616, 22.898], [8.351, 4.364, 19.02], [4.124, 9.609, 24.385], [5.423, 1.624, 19.348], [9.864, 1.158, 20.405], [7.355, -0.259, 18.163], [0.991, 7.798, 17.57], [4.435, 7.923, 20.276], [5.513, 7.419, 15.629], [6.963, 5.949, 19.145], [0.17, 0.854, 23.995], [2.326, 9.512, 17.394], [6.89, 0.867, 22.615], [5.932, 7.78, 18.781], [3.041, 4.768, 18.431], [5.422, 0.862, 24.009], [6.744, 8.243, 16.987], [2.762, 6.1, 22.904], [3.218, 8.006, 18.663], [1.315, 9.602, 24.423], [5.466, 6.072, 20.561], [4.124, 6.103, 24.386], [0.439, 6.509, 20.343], [1.317, 6.099, 24.423], [9.36, 1.312, 18.454], [6.57, 6.115, 24.437], [1.32, 2.6, 24.422], [8.342, 6.229, 20.762], [4.174, 4.359, 22.421], [0.173, 7.852, 24.0], [4.171, 0.857, 22.423], [0.172, 4.352, 23.999], [1.872, 6.393, 18.857], [8.748, 7.87, 18.669], [4.128, 2.611, 24.378], [5.718, 4.369, 18.667], [6.828, 0.347, 19.989], [9.621, 8.019, 20.404], [0.591, 2.4, 14.972], [3.753, 0.793, 20.196], [2.991, 6.149, 20.653], [9.869, 4.709, 20.162], [9.417, 0.866, 22.412], [3.199, 2.69, 20.717], [9.422, 7.86, 22.416], [4.175, 7.851, 22.426], [9.375, 9.615, 24.37], [5.421, 4.362, 24.011], [8.008, 6.115, 22.904], [7.364, 6.263, 17.139], [6.893, 7.863, 22.618], [6.57, 2.613, 24.431], [6.567, 9.613, 24.428], [0.012, 9.751, 19.74], [4.196, 4.475, 20.07], [2.906, 9.537, 20.851], [1.644, 0.852, 22.607], [9.376, 6.11, 24.377], [8.03, 2.007, 20.658], [8.006, 2.616, 22.9], [2.76, 9.603, 22.906], [8.24, 9.638, 20.846], [9.413, 9.743, 17.906], [0.506, 10.492, 16.981], [9.419, 4.364, 22.415], [1.648, 7.85, 22.614], [6.892, 4.368, 22.62], [1.644, 4.351, 22.609], [0.302, 2.864, 20.191], [9.378, 2.612, 24.372], [5.423, 7.859, 24.013], [2.76, 2.603, 22.901], [4.317, 9.934, 16.89], [5.321, 9.763, 20.522], [2.261, 5.65, 15.049], [1.446, 3.477, 12.926], [0.401, 4.986, 18.359], [8.523, 1.775, 14.784], [2.524, 0.688, 18.578], [1.051, 2.626, 17.643], [6.557, 1.961, 13.55], [6.35, 8.191, 13.452], [4.723, 5.214, 15.323], [7.246, 2.662, 17.594], [6.614, 9.831, 15.555], [9.73, 6.344, 16.297], [3.133, 7.87, 13.863], [5.472, 1.711, 15.748], [7.989, 9.83, 12.922], [10.161, 10.063, 14.523], [8.785, 8.707, 16.264]]}, "run_times": ["melt and quench of 2 cells with the learned potential PET-MAD, 64 runs (163 atoms): 2,033 to 6,212 s each on 4 vCPUs (AMD EPYC, Intel Xeon).", "r²SCAN relaxation, 128 runs (163 atoms): 341 to 1,994 s each on 16 vCPUs (AMD EPYC, Intel Xeon).", "HSE06 single point, 4 runs (163 atoms): 802 to 1,280 s each on 16 vCPUs (AMD EPYC, Intel Xeon)."]}